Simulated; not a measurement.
{"formula": "Y6Al2ON", "space_group": "Fm-3m", "property": "plasma frequency and Fermi velocity", "method": {"name": "r²SCAN", "program": "The DFT code and BoltzTraP2 26.3.1", "known_error": "In our tests on 28 metals, its plasma frequencies missed the measured ones by 13% in the median and were mostly too high, most of all in the magnets Fe and FeSn, at 1.7 and 2.6 times the measured."}, "notes": ["BoltzTraP2 interpolated the bands from 104 irreducible k-points. The sums over the Fermi surface are at 300 K, without spin–orbit coupling. The plasma frequency is Drude's, unscreened. All electrons are taken to have one mean free path λ, which isn't calculated. Correlations that make electrons heavier are left out."], "structure": {"cell": {"a": 9.483}, "sites": [["Y", "24e", 0.2519, 0, 0], ["Al", "8c", 0.25, 0.25, 0.25], ["O", "4a", 0, 0, 0], ["N", "4b", 0.5, 0.5, 0.5]], "relaxed_in": "r²SCAN", "starting_structure": "a calculated one from the Alexandria database"}, "values": {"plasma_frequency_eV": 3.37, "rms_fermi_velocity_1e5_m_per_s": 4.41, "resistivity_times_mean_free_path_1e-16_ohm_m2": 20.0}, "ground_state": {"method": "r²SCAN", "program": "dft", "energy_above_hull_meV_per_atom": 0, "magnetic_order": "none"}, "notes_on_the_results": {"notes": ["On their own k-mesh, these sums have 0.48 states per eV and atom at the Fermi level."]}, "run_times": {"this_property": ["r²SCAN single point with band energies, 2 runs (10 atoms, 6×6×6 k-mesh): 9 s (bands at 20 k-points) and 12 s (bands at 45 k-points) on 4 vCPUs (AMD EPYC).", "r²SCAN single point with band energies, 3 runs (10 atoms, 6×6×6 k-mesh): from 12 s (bands at 104 k-points) to 16 s (bands at 320 k-points) on 16 vCPUs, summing to 40 s.", "BoltzTraP2, band interpolation and Boltzmann transport, 3 runs (10 atoms, 5 bands): from 2 s (20 irreducible k-points) to 3 s (104 irreducible k-points) on 4 vCPUs (AMD EPYC), summing to 7 s.", "Together these used 13 vCPU-minutes."]}}